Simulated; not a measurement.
{"formula": "TiSi2O6", "space_group": "C2/c", "property": "point defect", "of": {"defect": "interstitial Si"}, "method": {"name": "DD-RSH-CAM supercell at one k-point, with the atoms held where r²SCAN left them after a search in PBEsol, and corrected for its size", "program": "VASP 6.6.1, with our DFT code for the band gap and the permittivities, and pydefect 0.10.1 for the correction"}, "notes": ["Charges from +4 to 0 were calculated, in a supercell of 72 atoms whose images lie 9.6 Å apart. There, at one mean-value k-point, away from Γ, VASP relaxed 18 defect structures with PBEsol, and then, with r²SCAN, the best at each charge that the defect held. A relaxation stops, often at its first step in the second functional, once it is predicted to gain under 4 meV more in the first or 8 meV in the second, and that gain is counted. One that runs out of steps may have up to 50 meV left. The size correction (after Kumagai and Oba) uses a static permittivity of 7.9 to 10.0 by axis.", "Only its likeliest places were calculated, so a lower one may have been missed.", "The remaining notes are on the crystal's structure and ground state.", "In a wide-gap oxide of Ti, V, Nb, Ta, Mo or W, the gap in r²SCAN is typically 0 to 15% below the measured edge of absorption, by our tests."], "caution": "Some of these results are doubtful; see the notes after them.", "values": {"stable_charges": null, "transition_levels": null}, "structure": {"cell": {"a": 9.615, "b": 8.729, "c": 5.312, "beta": 109.93}, "sites": [["Ti", "4e", 0, 0.1083, 0.25], ["Si", "8f", 0.2017, 0.4164, 0.2499], ["O", "8f", 0.1166, 0.0697, 0.6332], ["O", "8f", 0.1397, 0.2422, 0.2226], ["O", "8f", 0.1419, 0.4931, 0.9574]], "relaxed_in": "r²SCAN", "starting_structure": "a calculated one from the Materials Project"}, "ground_state": {"method": "r²SCAN", "program": "our DFT code", "energy_above_hull_meV_per_atom": 24, "magnetic_order": "none"}, "notes_on_the_results": {"notes": ["VASP then ran DD-RSH-CAM on five of the defect's structures and on the perfect cell, with the atoms held. Those are the states that were stable in r²SCAN or might become so, and the hybrid hasn't tested any other charge. The valence-band top is the perfect cell's highest level, moved by r²SCAN's step from its k-point to the true top, and the gap of 7.4 eV is DD-RSH-CAM's by our DFT code. DD-RSH-CAM's share of exact exchange falls from 100% at short range to 30% at long range, which is the inverse of the crystal's electronic permittivity, and is half way between at 0.3 Å. Where a band edge is made of d levels whose shell isn't full, DD-RSH-CAM's gap can be far too wide: by 1 to 3 eV in the monoxides from MnO to NiO (Liu et al., 2020, J. Phys.: Condens. Matter 32, 015502). In our tests it is 0.7 eV too wide in TiO₂, whose shell is empty, and in LiCoO₂, whose cobalt has no moment, it is 6.5 eV where HSE06 gives 4.2.", "Its levels in DD-RSH-CAM aren't settled, since not every run finished soundly.", "Counting from the valence-band top, the study from r²SCAN's energies, in HSE06's gap of 5.2 eV, has (+4/+2) at 2.91 eV; (+2/+1) at 3.48 eV; (+1/0) not settled. That puts (+4/+2) 2.31 eV and (+2/+1) 1.74 eV below HSE06's conduction-band bottom. Not all of that study's levels are settled.", "These further numbers aren't settled. By DD-RSH-CAM's own states, at +4, +3, +2 and +1, (+4/+1) lies 3.25 eV below the conduction-band bottom."], "on_the_method": {"known_error": "This sort of defect wasn't checked systematically, but donors' levels deeper than 0.1 eV were 0.4 eV from measured ones on average, and anion vacancies' 0.2 eV."}}, "run_times": {"this_property": ["Our DFT code, r²SCAN DFPT permittivity and Born charges with their ground state (18 atoms, 48 k-points, further k-points of its own for the field's response): 3 s on one H100 GPU.", "Our DFT code, RPA@r²SCAN dielectric matrix at one q-point with its ground state (18 atoms, 3 k-points, 874 empty bands, 150 eV screening cutoff): 15 s on 16 vCPUs (Intel Xeon).", "Our DFT code, DD-RSH-CAM single point (18 atoms, 30 k-points): 46 s on 16 vCPUs (Intel Xeon).", "Our DFT code, DD-RSH-CAM's screened stand-in single point with band energies (18 atoms, 30 k-points, bands at 3 k-points): 41 s on 16 vCPUs (AMD EPYC).", "Our DFT code, r²SCAN single point (18 atoms, 48 k-points): 3 s on 16 vCPUs (AMD EPYC).", "Our DFT code, HSE06 single point with band energies (18 atoms, 30 k-points, bands at 3 k-points): 72 s on 16 vCPUs (Intel Xeon).", "Our DFT code, r²SCAN single point with band energies (18 atoms, 96 k-points, bands at 4 k-points): 2 s on one H100 GPU.", "Our DFT code, r²SCAN DFPT Γ-point phonons, permittivity and Born charges with their ground state (18 atoms, 48 k-points, further k-points of its own for the field's response): 4 s on one H100 GPU.", "pydefect, finite-size charge corrections, 21 runs: 2 to 4 s each on 4 vCPUs, summing to 58 s.", "Its runs, timed or not, include those on the perfect crystal, and the semilocal search for the defect's structures."]}}